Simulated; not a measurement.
{"formula": "Y8BiAs3Te4", "space_group": "R-3m", "property": "optical response and colour of a metal", "method": {"name": "r²SCAN+rVV10", "program": "dft", "known_error": "In our tests on 21 metals, its reflectance near 633 nm missed the measured one by 4 percentage points in the median, but by 19 to 28 in copper, TiN and AuAl₂, and in an earlier test by 38 in VN."}, "notes": ["The spectrum is that of independent particles, without local fields or spin–orbit coupling. The free electrons' damping isn't calculated, but taken as 0.1 eV. The transitions between bands are smeared by 0.1 eV, and their lifetimes, which would smooth peaks and dips, are left out.", "A reflectance is a flat surface's at normal incidence, and the colour is that of its mirror reflection in daylight. They and ε are means over polarisations. The film is free-standing and has that mean ε, and the sunlight is AM1.5G. The sphere is far smaller than the wavelength, and a value for a range is a mean over photon energy.", "The lowest plasmon is taken as the first energy at which ε₁ rises through zero with an ε₂ under 2, or under 5 if that zero is sharp. The strongest peak of energy loss can lie far higher. Over 8 eV ε₁ often grazes zero, so the plasmon can be many eV wide, and another zero could have counted. Its energy hasn't been tested against measurement."], "structure": {"cell": {"a": 8.492, "c": 21.184}, "sites": [["Y", "6c", 0, 0, 0.2611], ["Y", "18h", 0.1589, 0.8411, 0.5916], ["Bi", "3a", 0, 0, 0], ["As", "9e", 0.5, 0, 0], ["Te", "3b", 0, 0, 0.5], ["Te", "9d", 0.5, 0, 0.5]], "relaxed_in": "r²SCAN+rVV10", "starting_structure": "a calculated one from the Alexandria database"}, "values": {"unscreened_plasma_energy_of_free_electrons_eV": 3.34, "least_unscreened_plasma_energy_over_polarisations_eV": 2.82, "polarisation_of_plasmon_and_onset": "across c", "lowest_plasmon_eV": 15.95, "interband_onset_eV": null, "reflectance_percent": {"450 nm": 30, "550 nm": 27, "633 nm": 25, "650 nm": 25}, "permittivity_at_633_nm": {"ε1": 6.1, "ε2": 5.1}, "interband_ε2": {"0.5 eV": 14, "0.75 eV": 5.6, "1 eV": 7.1, "1.25 eV": 4.9, "1.5 eV": 3.2, "2 eV": 4.9, "3 eV": 7.3, "5 eV": 10}, "colour_CIELAB": {"L*": 59, "a*": -1, "b*": -5, "C*": 5}, "sunlight_absorbed_by_an_opaque_piece_percent": 63, "daylight_through_a_10_nm_film_percent": 56, "width_of_hyperbolic_range_eV": 0.0, "absorption_of_a_small_sphere_in_water_um2_per_um3": {"400 to 700 nm": 11, "700 to 1350 nm": 15}, "mean_interband_ε2_from_800_to_2500_nm": 6.0}, "ground_state": {"method": "r²SCAN+rVV10", "program": "dft", "energy_above_hull_meV_per_atom": 27, "magnetic_order": "none"}, "notes_on_the_results": {"notes": ["The free electrons' plasma energy is 3.34 eV (3.6 across c and 2.8 along c). The plasmon is given for light polarised across c, where the crystal conducts best. That polarisation's ε₁ first rises through zero at 1.43 eV, but with an ε₂ of 2.9 that is too damped to count as a plasmon. With such a loss a zero counts only if its width is under a fifth of its energy, and this one's width is 0.32 eV. The lowest zero that is sharp, or has little loss, is the plasmon at 15.95 eV.", "Up to 8 eV, the mean ε₂ of the transitions between bands has a local peak of 11 at 4.6 eV. For light polarised across c, the ε₂ of the transitions between bands is already over 1 at 0.3 eV, the lowest energy that is looked at, so no onset is given. A clear window, in which it stays under 1 just above the plasmon, is looked for only where the plasmon lies under 5 eV.", "At 633 nm, depending on the polarisation, it reflects 24% across c and 29% along c, a contrast of 5 points.", "Between 0.5 and 5 eV, a small sphere of it in water absorbs with its most prominent peak at 1.30 eV, where its cross-section for each volume is 29 μm² per μm³ and ε is −2.5 + 3.6i for the polarisation that absorbs most. By 5 eV that cross-section has risen further, to 40. The sphere's plasmon needs ε₁ near −3.5 and a small ε₂.", "From 0.84 eV to 1.11 eV, ε₁ is negative for one polarisation and positive for another, and that is the widest of several such stretches. But to count as hyperbolic it has to be larger in size than ε₂ in both, and no such range is 0.05 eV wide. Within that stretch it comes nearest at 0.92 eV, where ε is −12 + 7.2i across c and 1.0 + 11i along c."]}, "run_times": {"this_property": ["r²SCAN+rVV10 single point with independent-particle optics (16 atoms, 5×5×5 k-mesh, 267 bands, k·p interpolation between the k-points): 52 s on 16 vCPUs (AMD EPYC)."]}}